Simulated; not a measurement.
{"series": "Exchange of hydroxide, oxide or water for H₃PO₄, to give M(V) with 1 × phosphate, at a net charge of 0", "what_changes": "the element M", "about": "These values are gathered from the members' own records, and the series may have further members that aren't given here. A pair of members is compared in the methods that have both. The methods disagree on it if two put it in opposite orders, each by more than any stated margin, and it's otherwise too close to tell if one is within that margin. Signs are counted likewise. A percentage is null where the mean size is within the margin. Agreement between methods doesn't show that they're right.", "quantities": [{"quantity": "log₁₀ K of exchange, with 12 outer waters", "methods_and_checks": ["Single points in def2-TZVPD and SMD water, with any CCSD(T) in a local approximation (DLPNO) and near its basis limit, on B3LYP-D4's structures and vibrations of the lowest forms that a learned potential proposed, at 25 °C. Any CCSD(T) has ωB97M-V's outer waters. All methods share their arrangements, which scatter by about 6 kJ/mol a solute, so small differences between members may be chance. We found too few measured constants of this sort to check it. As a rough guide, this is the check of our binding constants. Against 553 binding constants that were measured, or follow from measured constants, ωB97M-V's values with 12 outer waters were 2.5 powers of ten off on average (50% of their mean size), with a mean error of +1.8.", {"for": ["V", "Nb", "Ta"], "about": "The local approximation can err more for a metal's oxo ions than for other species. On seven such reactions it was within 0.04 eV of canonical CCSD(T) for four, and off by 1.0, 2.2 and 2.3 powers of ten for the rest, the last being for HMnO₄'s pKa with no outer waters, which it puts at −2.0 against the canonical −4.3 (about 50% off)."}], "members": [{"member": "V", "note": "[VO(OH)₃] + H₃PO₄ + H₂O ⇌ [VO₂(H₂PO₄)(H₂O)₃]. Its record lists a doubt.", "ωB97M-V": 0.7, "PBE0-D3(BJ)": -4.4, "r²SCAN-D4": -2.6}, {"member": "Nb", "note": "[NbO(OH)₃(H₂O)₂] + H₃PO₄ ⇌ [NbO(H₂PO₄)(OH)₂(H₂O)₂] + H₂O.", "ωB97M-V": 4.8, "PBE0-D3(BJ)": 3.3, "r²SCAN-D4": 2.4, "CCSD(T)": 5.3}, {"member": "Mo", "note": "[MoO(OH)₃(H₂O)] + H₃PO₄ ⇌ [MoO(H₂PO₄)(OH)₂(H₂O)₂].", "ωB97M-V": 4.5, "PBE0-D3(BJ)": 2.1, "r²SCAN-D4": 1.6}, {"member": "Ta", "note": "[TaO(OH)₃(H₂O)₂] + H₃PO₄ ⇌ [Ta(HPO₄)(OH)₃(H₂O)₂] + H₂O.", "ωB97M-V": 5.8, "PBE0-D3(BJ)": 5.8, "r²SCAN-D4": 4.6}, {"member": "W", "note": "[WO(OH)₃(H₂O)₂] + H₃PO₄ ⇌ [WO(H₂PO₄)(OH)₂(H₂O)₂] + H₂O. Its record lists a doubt.", "ωB97M-V": 3.4, "PBE0-D3(BJ)": 2.5, "r²SCAN-D4": 1.1}]}, {"quantity": "log₁₀ K of exchange, with no outer waters", "methods_and_checks": ["Single points in def2-TZVPD and SMD water, with any CCSD(T) in a local approximation (DLPNO) and near its basis limit, on B3LYP-D4's structures and vibrations of the lowest forms that a learned potential proposed, at 25 °C. Each species' form was chosen by ωB97M-V, allowing for outer waters, and so needn't be its lowest without them, or in another method. We found too few measured constants of this sort to check it. As a rough guide, this is the check of our binding constants. Against 553 binding constants that were measured, or follow from measured constants, ωB97M-V's values with no outer waters were 9.3 powers of ten off on average (185% of their mean size), with a mean error of +9.3.", {"for": ["V", "Nb", "Ta"], "about": "The local approximation can err more for a metal's oxo ions than for other species. On seven such reactions it was within 0.04 eV of canonical CCSD(T) for four, and off by 1.0, 2.2 and 2.3 powers of ten for the rest, the last being for HMnO₄'s pKa with no outer waters, which it puts at −2.0 against the canonical −4.3 (about 50% off)."}], "members": [{"member": "V", "note": "[VO(OH)₃] + H₃PO₄ + H₂O ⇌ [VO₂(H₂PO₄)(H₂O)₃]. Its record lists a doubt.", "ωB97M-V": -3.5, "PBE0-D3(BJ)": -5.4, "r²SCAN-D4": -3.9, "LC-ωPBE-D3(BJ)": -4.0}, {"member": "Nb", "note": "[NbO(OH)₃(H₂O)₂] + H₃PO₄ ⇌ [NbO(H₂PO₄)(OH)₂(H₂O)₂] + H₂O.", "ωB97M-V": 6.6, "PBE0-D3(BJ)": 6.9, "r²SCAN-D4": 6.3, "LC-ωPBE-D3(BJ)": 7.3, "CCSD(T)": 7.2}, {"member": "Mo", "note": "[MoO(OH)₃(H₂O)] + H₃PO₄ ⇌ [MoO(H₂PO₄)(OH)₂(H₂O)₂].", "ωB97M-V": 5.1, "PBE0-D3(BJ)": 4.8, "r²SCAN-D4": 5.1, "LC-ωPBE-D3(BJ)": 5.5}, {"member": "Ta", "note": "[TaO(OH)₃(H₂O)₂] + H₃PO₄ ⇌ [Ta(HPO₄)(OH)₃(H₂O)₂] + H₂O.", "ωB97M-V": 8.0, "PBE0-D3(BJ)": 8.8, "r²SCAN-D4": 8.7, "LC-ωPBE-D3(BJ)": 9.2}, {"member": "W", "note": "[WO(OH)₃(H₂O)₂] + H₃PO₄ ⇌ [WO(H₂PO₄)(OH)₂(H₂O)₂] + H₂O. Its record lists a doubt.", "ωB97M-V": 6.9, "PBE0-D3(BJ)": 7.4, "r²SCAN-D4": 6.9, "LC-ωPBE-D3(BJ)": 7.6}]}, {"quantity": "the product's shortest bond from the centre to that ligand, in Å", "methods_and_checks": ["B3LYP-D4 in C-PCM water, with no outer waters. Each species' form was chosen by ωB97M-V, allowing for outer waters, and so needn't be its lowest without them, or in another method."], "members": [{"member": "V", "note": "In [VO₂(H₂PO₄)(H₂O)₃].", "B3LYP-D4": 1.936}, {"member": "Nb", "note": "In [NbO(H₂PO₄)(OH)₂(H₂O)₂].", "B3LYP-D4": 2.081}, {"member": "Mo", "note": "In [MoO(H₂PO₄)(OH)₂(H₂O)₂].", "B3LYP-D4": 2.053}, {"member": "Ta", "note": "In [Ta(HPO₄)(OH)₃(H₂O)₂].", "B3LYP-D4": 1.972}, {"member": "W", "note": "In [WO(H₂PO₄)(OH)₂(H₂O)₂].", "B3LYP-D4": 2.066}]}]}